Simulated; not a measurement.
{"formula": "AgBr", "space_group": "Fm-3m", "property": "the elastic constants, and the bulk, shear and Young's moduli", "method": {"name": "small strains, starting from the crystal as relaxed in vdW-DF2", "program": "VASP 6.6.1", "run_in": "vdW-DF2", "as_run": ["VASP strained the relaxed crystal, in vdW-DF2."], "in_general": "The cell is strained slightly along each independent direction, its atoms are relaxed, and the elastic constants are read from the stresses, in the ground state's own method and magnetic order. The moduli are Hill's means for a dense polycrystal at 0 K. They say how a perfect crystal gives at first, and nothing of when it yields or breaks. Our DFT code, VASP or ABINIT gives the forces and stresses, and our own scripts fit the constants to them. Outside our DFT code they also relax the atoms, and they correct VASP's stress for its cutoff."}, "notes": ["VASP strained the relaxed crystal, in vdW-DF2."], "values": {"bulk_modulus_in_GPa": 35, "shear_modulus_in_GPa": 9, "Young's_modulus_in_GPa": 24}, "structure": {"cell": {"a": 6.04}, "sites": [["Ag", "4a", 0, 0, 0], ["Br", "4b", 0.5, 0.5, 0.5]], "relaxed_in": "vdW-DF2", "starting_structure": "a measured one from the Crystallography Open Database"}, "notes_on_the_results": {"notes": ["Elastic constants in GPa (atoms relaxed under strains of about 1%): C₁₁ = 48.9, C₁₂ = 27.3, C₄₄ = 7.6.", "A polycrystal, by Hill's mean: bulk modulus 34.5 GPa, shear modulus 8.7 GPa, Young's modulus 24.1 GPa, Poisson's ratio 0.38."]}, "run_times": {"this_calculation": ["The learned potential PET-OMat, finite-difference Hessian to precondition DFT's relaxation, 2 runs (2 atoms): 1 s each on 4 vCPUs (AMD EPYC).", "VASP, vdW-DF2 relaxation in a fixed cell for the elastic constants, 2 runs (2 atoms, 1,024 k-points, 1 step): 33 to 40 s each on 16 vCPUs.", "Together these used 20 vCPU-minutes."]}}